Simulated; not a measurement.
{"formula": "V3SBr7", "space_group": "Cm", "property": "relaxed structure and formation energy", "method": {"name": "r²SCAN+U+rVV10 (U = 1 eV on V)", "program": "dft", "known_error": "On oxides and halides with a U in our tests, it missed measured formation enthalpies by 0.03 eV per atom and volumes by 2% on average. Its competing phases and elements may have used any of our builds. Put on one zero, their energies agreed within 0.13 meV per atom in nine of ten, but about one magnetic run in fifty ended in another state."}, "notes": ["A learned potential took the relaxation's first steps, and DFT finished it. No distortion of lower symmetry was looked for, except any that an order of spins or orbitals brings, so the crystal may be unstable against one.", "The hull is built from a list of measured and predicted phases of these elements, in the same method. Most of those were relaxed by a learned potential and then loosely by DFT, which in a few left the potential's cell as it was.", "The energies of the metals with a U, and of O₂, F₂ and Cl₂, each have a shift that is fitted to measured formation enthalpies.", "A label such as V1 counts that element's sites, in the structure's order.", "In our tests on five chlorides and bromides, the gap in r²SCAN with a U was up to 1.5 eV too narrow.", "r²SCAN+U+rVV10 can choose the wrong magnetic order, or give one to a crystal that really has none.", "With a U, an order of the d orbitals can distort a crystal far more than it really does."], "caution": "Some of these results are doubtful; see the notes after them.", "values": {"formation_energy_eV_per_atom": -1.013, "energy_above_hull_meV_per_atom": 28, "band_gap_eV": 0.97, "gap_is_direct": false, "least_direct_gap_eV": 0.99, "density_g_per_cm3": 4.41, "volume_Å3_per_atom": 25.46, "magnetic_order": "ferromagnetic", "kind_of_order_is_decided_in_this_method": false, "net_moment_μB_per_formula_unit": 6.0, "dimensions_of_bonding": 2, "is_polar": true, "nearest_neighbours_Å": {"V–S": 2.34, "V–Br": 2.52}, "neighbours": {"V1 and V2": "1 S at 2.34 to 2.44 Å and 5 Br at 2.52 to 2.67 Å [VSBr₅ octahedron, angles 86 to 98°]", "S": "3 V (2 at 2.34 and 1 at 2.44 Å)", "Br1, Br2, Br4 and Br5": "2 V at 2.52 to 2.58 Å (84 to 97° apart)", "Br3": "3 V (1 at 2.66 and 2 at 2.67 Å)"}, "shortest_distances_of_other_pairs_Å": {"V–V": 3.41}, "lowest_mixture_of_other_formulas": [{"formula": "VBr2", "space_group": "P-3m1", "share_of_atoms": 0.545, "formation_energy_eV_per_atom": -1.209, "structure_is_from": "the Materials Project"}, {"formula": "VBr3", "space_group": "P-1", "share_of_atoms": 0.364, "formation_energy_eV_per_atom": -1.048, "structure_is_by_analogy": true}, {"formula": "S", "share_of_atoms": 0.091}], "energy_above_that_mixture_meV_per_atom": 28}, "structure": {"cell": {"a": 12.836, "b": 7.232, "c": 6.035, "beta": 90.45}, "sites": [["V", "2a", 0, 0, 0], ["V", "4b", 0.2437, 0.2354, 0.9947], ["S", "2a", 0.1618, 0, 0.7916], ["Br", "2a", 0.3262, 0, 0.2542], ["Br", "2a", 0.665, 0, 0.7679], ["Br", "2a", 0.8287, 0, 0.2455], ["Br", "4b", 0.0811, 0.2443, 0.2443], ["Br", "4b", 0.4122, 0.2524, 0.7685]], "relaxed_in": "r²SCAN+U+rVV10 (U = 1 eV on V)", "before_relaxation": {"source": "a calculated one, made by putting other elements into a structure from the Materials Project or the Crystallography Open Database and relaxing it with the learned potential PET-OMat", "space_group": "P3m1", "cell": {"a": 7.238, "c": 6.672}, "sites": [["V", "3d", 0.1502, 0.8498, 0], ["S", "1a", 0, 0, 0.2085], ["Br", "1b", "1/3", "2/3", 0.7875], ["Br", "3d", 0.4973, 0.5027, 0.2042], ["Br", "3d", 0.8372, 0.1628, 0.7634]]}}, "notes_on_the_results": {"notes": ["The crystal's relaxation began in space group P3m1 with 11 atoms in the primitive cell, and didn't keep that symmetry.", "Through its 1 S and 5 Br, each V shares edges with 4 V.", "The strongest bonds, judged by their lengths, form layers, and the shortest contact between those is Br–Br at 3.76 Å.", "The formation energy is relative to V's fitted energy, orthorhombic S₈ and solid Br₂.", "Another structure of this formula, one built by analogy in space group Cm too, is level with the crystal, and has nearly the same volume.", "The magnetic order is undecided, since an order that lay near or below parallel spins in rougher runs has no final run on this structure.", "Occupations of the d shells' natural orbitals, out of 1 for each spin, with U = 1 eV on V: V2, majority 0.99, 0.97, 0.37, 0.29, 0.18 and minority 0.25, 0.22, 0.08, 0.07, 0.06; V1, majority 0.99, 0.98, 0.38, 0.29, 0.18 and minority 0.24, 0.23, 0.10, 0.05 × 2.", "The electrons with a U may settle in several states, and this is the lowest that a search found in this cell. The orbitals with a U have less symmetry than the starting structure, and the atoms were free to follow.", "The band gap is indirect, from a point near k = (1, 0.27, 0) to the zone-boundary point k = (0, 0, 0.5). Both edges of the gap belong to the majority spin. The least direct gap within one spin lies at Γ. Here k is in the reciprocal axes of the conventional cell."]}, "run_times": {"relaxation_and_ground_state": ["r²SCAN+U+rVV10 single point, 21 runs: from 5 s (11 atoms, 24 k-points, light settings) to 59 s (11 atoms, 4×4×4 k-mesh, spin-polarised, light settings) on 4 vCPUs, summing to 7.5 min.", "r²SCAN+U+rVV10 single point, 23 runs (spin-polarised): from 11 s (22 atoms, 16 k-points, light settings) to 69 s (22 atoms, 32 k-points, light settings) on 16 vCPUs, summing to 10 min.", "r²SCAN+U+rVV10 search for the lowest filling of the orbitals, 3 runs (spin-polarised, light settings): from 2.0 min (11 atoms, 8 k-points) to 6.5 min (22 atoms, 4 k-points) on 4 vCPUs (Intel Xeon), summing to 12 min.", "r²SCAN+U+rVV10 relaxation, 16 runs (spin-polarised): from 13 s (11 atoms, 150 k-points, 2 steps) to 3.8 min (22 atoms, 108 k-points, 2 steps) on 16 vCPUs, summing to 17 min.", "r²SCAN+U+rVV10 single point with band energies, 2 runs (11 atoms, 144 k-points, spin-polarised): 39 s (bands at 29 k-points) and 49 s (bands at 141 k-points) on 16 vCPUs (Intel Xeon).", "Together these used 9.0 vCPU-hours."]}}